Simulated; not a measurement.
{"formula": "SrNb4Se8", "space_group": "C2/m", "property": "band gap", "method": {"name": "HSE06, without phonons or spin–orbit coupling", "program": "dft", "known_error": "In our one test on a magnet of a 4d or 5d metal HSE06's gap was about 2 eV wider than the measured one, and in 44 magnetic insulators of 3d metals it missed by 0.7 eV on average."}, "notes": ["An atomic sphere holds only a third to three quarters of a 4d or 5d ion's spin.", "Coordinates of k are in the reciprocal axes of the conventional cell.", "The remaining notes are on the crystal's structure and ground state.", "r²SCAN+rVV10 can give a metal moments that are too large, or that the real one lacks, and can choose the wrong order."], "caution": "Some of these results are doubtful; see the notes after them.", "structure": {"cell": {"a": 12.342, "b": 7.179, "c": 9.337, "beta": 127.13}, "sites": [["Sr", "2a", 0, 0, 0], ["Nb", "4h", 0, 0.2976, 0.5], ["Nb", "4i", 0.2769, 0, 0.5043], ["Se", "4i", -0.0031, 0, 0.6768], ["Se", "4i", 0.4668, 0, 0.2455], ["Se", "8j", 0.236, 0.2568, 0.2851]], "relaxed_in": "r²SCAN+rVV10", "starting_structure": "a calculated one from the Alexandria database"}, "values": {"band_gap_eV": 0.17, "gap_type": "direct", "valence_top_at": "zone-boundary point k = (1, 0, −0.5)", "conduction_bottom_at": "zone-boundary point k = (1, 0, −0.5)", "least_direct_gap_eV": 0.17, "sizes_of_the_largest_moments_within_atomic_spheres_μB": {"Nb": 0.46}}, "ground_state": {"method": "r²SCAN+rVV10", "program": "dft", "energy_above_hull_meV_per_atom": 76, "band_gap_eV": 0.0, "magnetic_order": "antiferromagnetic"}, "notes_on_the_results": {"notes": ["HSE06 can hold up moments and open a false gap in a compound of a 4d or 5d metal that is really a metal, as many ruthenates and molybdates are.", "The remaining notes are on the crystal's structure and ground state.", "The ground state's bands, in r²SCAN+rVV10, touch or overlap only slightly, and that functional can close a real gap."]}, "run_times": {"this_property": ["HSE06 single point with band energies, 2 runs (13 atoms, 48 k-points, spin-polarised): 96 s (bands at 7 k-points) and 2.5 min (bands at 5 k-points) on 16 vCPUs.", "HSE06 single point with band energies (13 atoms, 48 k-points, bands at 7 k-points, spin-polarised): 2.4 min on 32 vCPUs (Intel Xeon).", "PBEsol+U single point, 4 runs (13 atoms, 8 k-points, spin-polarised): 24 to 38 s each on 4 vCPUs (Intel Xeon), summing to 1.9 min.", "PBEsol+U search for the lowest filling of the orbitals (13 atoms, 8 k-points, spin-polarised, light settings): 2.8 min on 4 vCPUs (Intel Xeon).", "PBEsol+U single point (13 atoms, 8 k-points, spin-polarised): 25 s on 4 vCPUs (Intel Xeon).", "Together these used 2.7 vCPU-hours."]}}